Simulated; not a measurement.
{"formula": "BaAg2MgV2O8", "space_group": "P-3", "property": "point defect", "of": {"defect": "Ho on Ag's site"}, "method": {"name": "r²SCAN supercell at one k-point, searched from several starting structures in PBEsol, corrected for its size, and set against HSE06's band edges, with the 4f electrons of Ho held in the core, as many as Ho³⁺ has", "program": "VASP 6.6.1, with our DFT code for the band edges and the permittivity, and pydefect 0.10.1 for the correction", "known_error": "This sort of defect wasn't checked systematically, but donors' levels deeper than 0.1 eV were 0.4 eV from measured ones on average, and anion vacancies' 0.6 eV; any level at which the 4f shell of Ho gains or loses an electron is missing, and so is any charge that needs one; formation energies were 0.5 eV off for Schottky and Frenkel pairs, nearly all in halides, and a like calculation of neutral oxygen vacancies was 0.8 eV off."}, "notes": ["Charges from +2 to −4 were calculated, in a supercell of 84 atoms whose images lie 9.5 Å apart. There, at one mean-value k-point, away from Γ, VASP relaxed 31 defect structures with PBEsol, and then, with r²SCAN, the best at each charge that the defect held. A relaxation stops, often at its first step in the second functional, once it is predicted to gain under 4 meV more in the first or 8 meV in the second, and that gain is counted. One that runs out of steps may have up to 50 meV left. The size correction (after Kumagai and Oba) uses a static permittivity of 10.4 to 16.7 by axis.", "The 4f electrons of Ho are held in the core, so any band edge, level or trapping that they would bring is left out.", "Each charge's spin was chosen at a k-point that splits degenerate levels, and in PBEsol unless another came close there, so a higher one may be the true one. Only the nearest neighbours are listed, so longer bonds may be left out. In such a compound of V, HSE06's gap may be too wide as well as too narrow, and the levels' depths err with it. The edges' error also passes into the formation energies of charged states, and of those with a shallow or localised carrier.", "The remaining notes are on the crystal's structure and ground state.", "r²SCAN puts Cu's and Ag's filled d levels too high, so such a compound's gap is typically 0.8 to 1.5 eV too narrow, and can close."], "caution": "Some of these results are doubtful; see the notes after them.", "values": {"host_band_gap_eV": 4.42, "stable_charges": [2, 1, 0], "further_charges_may_be_stable": true, "transition_levels": [{"charges": "+2/+1", "above_valence_band_eV": 3.21, "below_conduction_band_eV": 1.21}, {"charges": "+1/0", "above_valence_band_eV": 3.61, "below_conduction_band_eV": 0.82}], "formation_energy_with_fermi_level_at_valence_band_top_eV": {"+2": -1.46, "+1": 1.76, "0": 5.36}, "formation_energy_with_fermi_level_in_mid_gap_eV": 2.97, "growth_for_these_energies": {"chemical_potentials_from_elements_at_0_K_eV": {"Ho": -9.77, "Ag": 0.0}, "in_equilibrium_with": ["elemental Ag", "solid BaMg₂V₂O₈ from the Materials Project", "solid Ba₂V₂O₇ from the Materials Project", "solid HoVO₄ from the Materials Project", "solid Mg₂V₂O₇ from the Materials Project"]}, "unpaired_electrons_outside_4f_shells": {"+2": 0, "+1": 1, "0": 2}, "capture_of_a_carrier": {"charge_before": 1, "captures": "hole", "zero_phonon_line_eV": 3.21, "relaxation_energy_eV": 0.96, "mean_phonon_energy_meV": 63, "huang_rhys_factor": null, "classical_barrier_to_nonradiative_capture_eV": 1.31, "emission_peak_if_radiative_eV": 2.25, "emission_width_at_300_K_eV": 0.63}}, "structure": {"cell": {"a": 5.509, "c": 7.215}, "sites": [["Ag", "2d", "1/3", "2/3", 0.3175], ["Ba", "1a", 0, 0, 0], ["Mg", "1b", 0, 0, 0.5], ["V", "2d", "1/3", "2/3", 0.7489], ["O", "2d", "1/3", "2/3", 0.9815], ["O", "6g", 0.0897, 0.3331, 0.6757]], "relaxed_in": "r²SCAN", "starting_structure": "a calculated one from the Materials Cloud three-dimensional crystals database, as copied in the data set Massive Atomic Diversity"}, "ground_state": {"method": "r²SCAN", "program": "our DFT code", "energy_above_hull_meV_per_atom": 0, "magnetic_order": "none"}, "notes_on_the_results": {"notes": ["Aligned by the mean electrostatic potential, HSE06's valence-band top lies 0.80 eV below r²SCAN's, and its conduction-band bottom 0.43 eV above r²SCAN's, whose gap is 3.20 eV with the supercell's settings. Unless it is said below, a deep level stays put while those edges move, so its depth changes by that edge's shift.", "At a charge of +2, it has 5 O at 2.20 to 2.69 Å, where Ag had 4 O at 2.33 to 2.42 Å. At a charge of +1, with one unpaired electron and 76% of the atoms' spin on one V, it has 6 O at 2.13 to 2.54 Å, where Ag had 4 O at 2.33 to 2.42 Å, and lies 0.3 Å off the site. At a charge of 0, with two unpaired electrons and 77% of the atoms' spin on three V, it has 6 O at 2.14 to 2.52 Å, where Ag had 4 O at 2.33 to 2.42 Å, and lies 0.3 Å off the site. At a charge of −1, with three unpaired electrons and 87% of the atoms' spin on four V, it has 6 O at 2.18 to 2.39 Å, where Ag had 4 O at 2.33 to 2.42 Å, and lies 0.3 Å off the site. At a charge of −2, with four unpaired electrons and 86% of the atoms' spin on four V, it has 7 O at 2.20 to 2.59 Å, where Ag had 4 O at 2.33 to 2.42 Å, and lies 0.4 Å off the site.", "By these energies the crystal can't form from O₂ at 1000 K and 1 bar (−1.10 eV for O), so the growth that needs the least of that gas is taken, whether or not it is the best.", "At a charge of +1 the defect can capture a hole from the valence-band top, which frees 3.21 eV. The atoms then move, by 6.8 amu^½ Å in mass-weighted distance, and give 0.96 eV to phonons, so the emission peaks at 2.25 eV. Of that relaxation, 0.23 eV is the correction for the cell's size, mostly for the ions' polarisation beyond it. The motion and its forces are only those within the cell. By the forces that set off that motion, the phonons' mean energy is 63 meV, and so the Huang–Rhys factor is 15. That makes the band 0.58 eV wide at half its height in the cold, and 0.63 eV at 300 K. The two states' parabolas cross 1.3 eV up, which is the classical barrier to capture without light. Any error in HSE06's gap passes into these energies. Stiff modes rule the phonons' mean energy, and far softer ones the atoms' motion, so that Huang–Rhys factor can't be trusted. This isn't the light of a transition within Ho's own d or f shells, which wasn't calculated. The hole is taken from its band's edge, though by this method it first traps itself in this crystal, by 0.67 eV, which would lower the zero-phonon line by as much. In our tests in GaN, this method's emission peaks were 0.15 to 0.9 eV too low.", "At a charge of −1, but for the move of the conduction-band bottom to HSE06's, electrons are bound hardly more deeply than in the perfect crystal, if at all, and may lie on the host. So that charge isn't counted. Whether a charge more negative than 0 is stable isn't known, since that turns on an energy that this method can't give.", "These numbers aren't settled, and are only for information. With the Fermi level at the valence-band top, the formation energy came out at 9.01 eV at a charge of −1 and 12.76 eV at −2. Counted from the valence-band top, the runs put the level (0/−1) at 3.65 eV and the level (−1/−2) at 3.75 eV.", "With the Fermi level less than 0.73 eV above the valence-band top its energy is below zero, so it would form until it had pushed the Fermi level back."]}, "run_times": {"this_property": ["Our DFT code, r²SCAN single point (14 atoms, 4×4×4 k-mesh): 8 s on 4 vCPUs (AMD EPYC).", "Our DFT code, HSE06 single point with band energies (14 atoms, 24 k-points, bands at 2 k-points): 29 s on 16 vCPUs (AMD EPYC).", "Our DFT code, r²SCAN single point with band energies (14 atoms, 108 k-points, bands at 4 k-points): 10 s on 4 vCPUs (AMD EPYC).", "Our DFT code, r²SCAN DFPT Γ-point phonons, permittivity and Born charges with their ground state (14 atoms, 4×4×4 k-mesh, further k-points of its own for the field's response): 22 s on 16 vCPUs (AMD EPYC).", "Our DFT code, r²SCAN DFPT Γ-point phonons with their ground state (14 atoms, 192 k-points): 46 s on 16 vCPUs (AMD EPYC).", "pydefect, finite-size charge corrections, 32 runs: 2 to 3 s each on 4 vCPUs (AMD EPYC), summing to 78 s.", "Its runs, timed or not, include those on the perfect crystal, and any on an element, but not those behind its hull of competing phases."]}}